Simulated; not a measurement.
{"formula": "Al3Si2O7(OH)3", "space_group": "P-1", "property": "spontaneous polarisation and its reversal", "method": {"name": "the symmetry of the structure as r²SCAN relaxed it, within 0.03 Å", "program": "dft", "known_error": "A shallow polar well can be lost in this method, as that of SbSI, a real ferroelectric, was in our tests."}, "notes": ["The remaining notes are on the crystal's structure and ground state.", "The gap in r²SCAN is typically 20 to 30% too narrow, by our tests."], "structure": {"cell": {"a": 6.096, "b": 7.276, "c": 7.722, "alpha": 64.41, "beta": 88.66, "gamma": 87.02}, "sites": [["Al", "2i", 0.1472, 0.1512, 0.3963], ["Al", "2i", 0.2849, 0.2526, 0.0082], ["Al", "2i", 0.3519, 0.3489, 0.6059], ["H", "2i", 0.1108, 0.5017, 0.1292], ["H", "2i", 0.1979, 0.7668, 0.0127], ["H", "2i", 0.3804, 0.996, 0.8688], ["Si", "2i", 0.1413, 0.7781, 0.2944], ["Si", "2i", 0.3655, 0.7258, 0.7102], ["O", "2i", 0.0697, 0.756, 0.0983], ["O", "2i", 0.0716, 0.282, 0.5636], ["O", "2i", 0.1387, 0.3609, 0.153], ["O", "2i", 0.1587, 0.888, 0.6035], ["O", "2i", 0.2115, 0.011, 0.232], ["O", "2i", 0.2968, 0.4902, 0.772], ["O", "2i", 0.3418, 0.6105, 0.3976], ["O", "2i", 0.3601, 0.1381, 0.8473], ["O", "2i", 0.4265, 0.2174, 0.4404], ["O", "2i", 0.4336, 0.7526, 0.8999]], "relaxed_in": "r²SCAN", "starting_structure": "a measured one from the Crystallography Open Database"}, "values": {"spontaneous_polarisation_μC_per_cm2": 0}, "ground_state": {"method": "r²SCAN", "program": "dft", "energy_above_hull_meV_per_atom": 11, "magnetic_order": "none"}, "notes_on_the_results": {"notes": ["The polar starting structure relaxes into one that isn't polar, and so has nothing to reverse.", "The remaining notes are on the crystal's structure and ground state.", "The crystal's relaxation began in space group P1 with 36 atoms in the primitive cell, and ended within 0.03 Å of the higher symmetry of space group P-1."]}}